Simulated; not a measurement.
{"property": "adsorption energy", "adsorbate": "SiH3Cl", "adsorbate_name": "chlorosilane", "adsorbate_formula": "H3ClSi", "surface": "bare monoclinic ZrO₂(-111)", "series": ["Adsorption of the chlorosilanes on bare monoclinic ZrO₂(-111), changing the number of Cl", "Adsorption of SiH3Cl on bare oxides, changing the oxide"], "definition": "The energy of the slab with one adsorbate, less those of the relaxed clean slab and the free adsorbate, so that a negative one means binding. It has no zero-point, thermal or spin–orbit term.", "method": "Plane-wave PAW DFT, with a dipole correction and Gaussian smearing of 0.01 eV, extrapolated to none. r²SCAN+rVV10 relaxed the slabs at a cutoff of 570 eV with the Γ point. rev-vdW-DF2, RPBE-D3, HSE06-D3 and ωB97M-V are self-consistent single points on those structures, at 510 eV (570 for ωB97M-V). D3 is the dftd3 library's, with zero damping for RPBE and Becke–Johnson damping for HSE06. The free adsorbate is in a box, at Γ. The DFT code's cutoffs are the middle of a smooth edge, and its single points have its search for lower electronic states. The slab's runs have no spin, and that with the adsorbate was tested for a magnetic state.", "slab": "The slab was cut from the bulk crystal, with 3 trilayers, of which the lowest is held. Its back is bare and relaxed. Its cell has 72 O and 36 Zr, and one adsorbate on one side, which is 0.75 per nm².", "search": "The learned potential PET-MAD with D3 proposed poses from 80 starts and 48 further moves, and a second search proposed other sites for a product. DFT took a few steps in 11 trials, and went on to relax 3. The search was for the whole molecule, and didn't look for its reactions, whose products may lie much lower. Starts were put in contact, so a barrier may lie between the gas and a structure here.", "known_errors": "Against 25 measured energies of small molecules on bare MgO, TiO₂ and ZnO, r²SCAN+rVV10 passed our check. It missed them by 0.12 eV on average (20% of their mean), always binding too strongly, and changes between like cases by 0.08 eV (23%). The other methods' errors in the energies were 9% in rev-vdW-DF2, 17% in RPBE-D3, 24% in HSE06-D3 and 19% in ωB97M-V. None of those adsorbates had Cl or Si, so this case counts as unchecked. In 76 adsorptions of molecules on silicon and, less often, its oxide and nitride, mostly weak ones, the mean differences from our values corrected to CCSD(T) were 8% (0.05 eV) for r²SCAN+rVV10, 10% for rev-vdW-DF2, 12% for ωB97M-V, 15% for RPBE-D3 and 17% for HSE06-D3. In 70 random cases, two searches that were at least as thorough as this one differed by over 0.05 eV in five (by up to 1.2 eV, or about 50%), and in a sixth only one of them found a minimum with the molecule whole. So a lower structure is missed in a few per cent or more. In 25 cases, 1.3 to 2 times the area moved the energy by 0.02 eV on average (1%), and 0.19 at most. In 27 cases on nine crystalline faces, a slab half as thick again moved it by 0.01 eV on average (1%) and 0.08 at most, but on rutile TiO₂(110) the thickness moved it by up to 0.3 eV (12%).", "adsorption_energy_eV": {"r²SCAN+rVV10": -1.07, "rev-vdW-DF2": -0.8, "RPBE-D3": -0.65, "HSE06-D3": -1.22, "ωB97M-V": -1.11}, "agreement": "The 5 functionals agree on the sign. They span 0.57 eV, or 53% of r²SCAN+rVV10's value.", "lower_product_from_another_start": {"about": "So in r²SCAN+rVV10 the whole adsorbate is at best metastable. The barrier to this wasn't calculated and may be high, and other products may lie lower.", "binding": "It is split into SiH3 (bonded to the surface's O) and Cl (bonded to the surface's Zr). Within the adsorbate 1 Si–Cl bond opened.", "energy_from_the_same_zero_eV": {"r²SCAN+rVV10": -2.32, "rev-vdW-DF2": -2.0, "RPBE-D3": -1.75, "HSE06-D3": -2.43, "ωB97M-V": -2.46}}, "log10_of_the_desorption_rate_per_s": {"about": "Only an estimate, which takes the binding energy for the barrier. Its prefactor of 1e15 per second is assumed, and could be off by two or three powers of ten. Each 0.1 eV of error in the energy is about another, and r²SCAN+rVV10 mostly binds too strongly, so the true rate is probably higher, and may lie outside the range. A reaction may come first.", "150 °C": {"r²SCAN+rVV10": 2, "range_over_the_functionals": [0, 7]}, "300 °C": {"r²SCAN+rVV10": 6, "range_over_the_functionals": [4, 9]}}, "in_r²SCAN+rVV10": {"geometry": {"about": "A bond here is a distance within 0.4 Å of the sum of two covalent radii, or 0.3 Å with H.", "binding": "Its Si is bonded to 1 O of the surface; its Cl is bonded to 1 Zr of the surface; 1 of its H is bonded to 1 Zr of the surface.", "bonds_to_the_surface": {"adsorbate Si (which had bonds to 1 Cl and 3 H) to surface O (which had bonds to 2 Zr)": {"ang": [1.68], "bond_index_ICOBI": [0.69]}, "adsorbate Cl (which had bonds to 1 Si) to surface Zr (which had bonds to 6 O)": {"ang": [2.73], "bond_index_ICOBI": [0.35]}, "adsorbate H (which had bonds to 1 Si) to surface Zr (which had bonds to 7 O)": {"ang": [2.27], "bond_index_ICOBI": [0.19]}}, "height_of_its_lowest_Si_over_the_outermost_O_ang": 1.36, "its_most_changed_bonds_free_and_adsorbed_ang": {"Si–Cl": [[2.053, 2.271]], "Si–H": [[1.477, 1.647], [1.477, 1.501], [1.477, 1.491]]}, "largest_move_in_the_slab_but_for_H_ang": {"O": 0.47}, "shortest_distance_to_its_periodic_images_ang": 9.76}, "parts_of_the_energy_eV": {"straining_the_slab": 1.12, "straining_the_adsorbate": 2.49, "joining_the_two_in_those_shapes": -4.68}, "rVV10's_term_within_the_whole_eV": -0.35, "bader_charges_e": {"net_on_the_adsorbate's_atoms": 0.1, "at_its_closest_bonds_before_and_after": {"adsorbate Si (which had bonds to 1 Cl and 3 H)": [2.85, 2.94], "surface O (which had bonds to 2 Zr)": [-1.21, -1.51], "adsorbate Cl (which had bonds to 1 Si)": [-0.79, -0.75], "surface Zr (which had bonds to 6 O)": [2.65, 2.66]}}, "dipole_of_the_free_adsorbate_debye": 1.23, "shift_of_the_vacuum_level_on_adsorption_eV": 0.36, "vibrations": {"about": "Harmonic and unscaled. The slab is fixed but for atoms bonded to the adsorbate (unless 6.5 or more times as heavy as their partner), so some modes are partly the slab's. The zero-point change is with all of it fixed. The adsorbed list has only modes with over 12% of their kinetic energy on the adsorbate, so it may lack the Si–O stretching against the surface, in which mostly the slab's lighter atom moves. Modes against the surface are rough, and those under 100 cm⁻¹ aren't listed.", "free_per_cm": [2257, 2256, 2244, 952, 952, 946, 660, 660, 545], "adsorbed_per_cm": [2159, 2074, 1423, 1177, 1065, 1001, 978, 794, 628, 597, 376, 322, 272, 255, 199, 169, 143], "change_of_zero_point_energy_on_adsorption_eV": 0.05}, "structure": {"about": "In Å, from the slab's nearest atom, with z along the outward normal.", "cell_ang": [[11.97, 0.0, 0.0], [-4.981, 11.115, 0.0], [0.0, 0.0, 26.0]], "adsorbate": ["Si 0.04 -1.06 1.31", "H 1.16 -0.97 2.29", "H 1.00 -2.02 0.37", "H -1.08 -0.41 2.06", "Cl -1.22 -2.95 1.37"], "nearest_atoms_of_the_slab": ["O 0.00 0.00 0.00", "Zr 1.16 -0.87 -1.58", "O -0.23 -2.40 -1.66", "O 3.01 -0.84 -0.57", "Zr -2.16 -3.01 -1.19", "Zr 0.99 -4.24 -1.51", "O 2.25 -2.67 -2.22", "O -0.91 -4.79 -1.08", "O -2.74 -0.86 -0.64", "O -3.37 -4.62 -0.54", "O 2.90 -4.67 -0.64", "Zr -1.61 0.99 -1.05", "Zr 4.14 -2.77 -0.96"]}}, "orbital_levels_from_the_vacuum_eV": {"about": "A thin slab's edges differ from a thick crystal's, and may be those of either face. An empty level within 1.2 eV of the vacuum is left out.", "r²SCAN+rVV10": {"clean_slab_over_the_whole_zone": {"highest_filled": -6.85, "lowest_empty": -2.74}, "free_adsorbate": {"highest_filled": -8.0}, "with_the_adsorbate_on_the_mesh": {"highest_filled": -6.62, "lowest_empty": -3.09, "shares_of_those_on_the_adsorbate": [0.77, 0.01]}}, "HSE06": {"clean_slab_over_the_whole_zone": {"highest_filled": -7.54, "lowest_empty": -2.34}, "free_adsorbate": {"highest_filled": -8.64}, "with_the_adsorbate_on_the_mesh": {"highest_filled": -7.11, "lowest_empty": -2.69, "shares_of_those_on_the_adsorbate": [0.78, 0.01]}}}, "runs_below": "They are those on the slab with its adsorbate, and any that ran out of memory. The references' had like inputs, and are left out with their warnings. The first steps were stopped after six on purpose, which the DFT code can call a failure.", "run_times": ["search for poses with the learned potential PET-MAD-S 1.6.0 and D3 (113 atoms): 966 s on 16 vCPUs (AMD EPYC).", "r²SCAN+rVV10 first steps from several poses in the DFT code, 4 runs (113 atoms): 175 to 576 s each on 8 vCPUs (AMD EPYC, Intel Xeon).", "r²SCAN+rVV10 relaxation (113 atoms): 98 s on 8 vCPUs (AMD EPYC).", "relaxations with a learned potential, and not DFT (113 atoms): 26 s on one shared H100.", "r²SCAN+rVV10 forces at displaced structures, for vibrations, in the DFT code (113 atoms): 1,576 s on 8 vCPUs (AMD EPYC).", "r²SCAN+rVV10 single point, 2 runs (113 atoms): 169 to 609 s each on 8 vCPUs (AMD EPYC, Intel Xeon).", "rev-vdW-DF2 and RPBE single points, 2 runs (113 atoms): 54 to 77 s each on 8 vCPUs (AMD EPYC).", "HSE06 single point, 2 runs (113 atoms): 1,067 to 1,313 s each on 8 vCPUs (Intel Xeon).", "ωB97M-V single point (113 atoms): 2,307 s on 8 vCPUs (Intel Xeon).", "run in the DFT code that needed more memory: 1,423 s on 8 vCPUs (Intel Xeon).", "ωB97M-V single point (113 atoms): 3,471 s on 16 vCPUs (Intel Xeon)."]}